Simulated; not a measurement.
{"title": "Electromigration: the electrons' wind on Zr as it jumps into a vacancy of ZrSi", "method": "Plane-wave PAW DFT, at 570 eV with a Fermi–Dirac smearing of 0.1 eV and no spin–orbit coupling, in a cell of 128 sites at the cold lattice. r²SCAN relaxed this named jump's ends, from shaken starts, and its path, by a nudged elastic band of five images that also tried three routes to the side, and searched its start and top for lower electronic states. Other routes through the crystal weren't searched here. On a spline through that band, and with no further relaxation, 13 images (half of them by symmetry) gave self-consistent Hamiltonians on 4×4×4 k-points, which the program projected on s, p and d orbitals on 2×2×2. The highest energy is that of a parabola through the top three. The wind is from our own script, and not from that program. It sets each Hamiltonian into the infinite crystal, solves for the scattered waves at the Fermi level (broadened by 0.06 eV) to all orders, fills them as a current would with one relaxation time for all, and sums their work on the atom and its yielding neighbours. Between images it interpolates the Hamiltonians by a cubic, and takes more points of that wherever the force peaks. PBEsol, RPBE and LAK take the same path, scaled to each one's own volume of the crystal, and start from the same spin state. This is a jump in the bulk, whereas atoms in a thin line mostly move along its boundaries and faces. LAK's energies aren't given.", "our tests": "From cells of 64 sites to ones of 108 or 125, r²SCAN's K changed by 1 to 11% for the own atoms of Al, Cu and Mo, by 9 µΩ·cm (over half of a value near zero) for Rh's, and by 40% for Ni in NiAl. From about 100 sites to twice as many, it changed by 7% for that jump and by 4% for one of Al in CuAl2. Twice as many images changed it by 2% or less for Mn in Cu and Nb in Al3Nb, by 3 and 12 µΩ·cm (17% and nearly all, of values near zero) for Ir in IrAl and Rh in RhSi, and by 6 to 48% for Co in Cu, Rh, Ir, W and Co2Si, whose electronic state seems to switch on the way. A band of 11 images changed it by at most 5% in five crooked jumps, and twice the broadening raised Mo's by 11%. On unrelaxed jumps in PBEsol, a rough second route through the program's own linear response gave the force at the top within about 15% in Cu and Al and 35% in Mo. The single relaxation time is untested, and matters most where electrons and holes nearly cancel.", "lab check": "This method missed its lab check. Against 14 firmly measured effective charges times resistivities, nearly all in noble or simple metals, the main method had the wrong sign in 1 (sodium, whose cold cell distorted), and erred by a factor of 1.7 on average, with a wrong sign counted as tenfold. Against 14 less certain ones it had the wrong sign in 4, and the factor was 3.3. In transition metals its sign was wrong in 3 of 4. Most measurements include the direct force, and laboratories differ severalfold. We found none for Ru, Mo, Rh, Ir, W or a compound.", "host": {"formula": "ZrSi", "structure": "CrB type", "space group": "Cmcm (63)", "a, b and c in r²SCAN, Å": [3.769, 9.945, 3.76]}, "jump": {"sites": "from the Zr site to another", "length, Å": 3.44, "in units of a, b and c": [0.0, 0.29, -0.5], "its path, in r²SCAN": "With its copies this jump leads only along chains. By itself it then carries matter only that way, so K along the jump needn't be that of the drift."}, "result": {"about": "K is the current's work over the whole jump, divided by the jump's length, the charge e and the current density. It's negative where the atom is pushed along the electrons' flow, towards the anode, and K over the metal's resistivity is the wind's part of this jump's effective charge Z*. The field's direct force isn't in it. An element's measured Z* combines all the jumps that carry it through the crystal, and a solute's also has the flow of vacancies around it.", "the wind's coefficient K, in µΩ·cm, for a current along the jump": {"r²SCAN": 4, "PBEsol": -2, "RPBE": -4, "LAK": 4}, "K with the Fermi level 0.05 eV lower and higher, in r²SCAN": [25, -17], "direction": "The direction is uncertain, as a value lies within 20 µΩ·cm of zero or changes sign with the Fermi level. K's real sign may be the opposite, since this method often had the wrong sign against the few, uncertain measurements in transition metals.", "K for other currents, over the jump's length in their direction, in r²SCAN": {"along b": 139, "along c": -315}, "the size of its mean force at 10 MA/cm², in r²SCAN, eV/µm": 0.004, "the highest energy over the start, with no current, eV": {"r²SCAN": 4.78, "PBEsol": 4.85, "RPBE": 4.51}, "rates": {"about": "The common logarithm of (kT/h) exp(−E/kT), per second, for this jump once the vacancy is there, with the highest energy as E. The prefactor is assumed, so it may be a power of ten or two off. In our tests, larger cells changed such barriers by up to 7%, or by up to about 2.5 powers of ten at 105 °C.", "105 °C": {"r²SCAN": -50.8, "PBEsol": -51.7, "RPBE": -47.2}, "400 °C": {"r²SCAN": -22.6, "PBEsol": -23.2, "RPBE": -20.6}}}, "along the path, in r²SCAN": {"the atom's progress along the jump at each image, Å": [0.01, 0.22, 0.47, 0.76, 1.08, 1.4, 1.72, 2.04, 2.37, 2.68, 2.97, 3.22, 3.44], "energy at each image, eV": [0.0, 0.28, 1.06, 2.21, 3.49, 4.45, 4.78, 4.45, 3.49, 2.21, 1.06, 0.28, 0.0], "K in each stretch between images, µΩ·cm": [133, 231, 218, -1, -164, -280, -280, -165, -1, 218, 231, 133], "its nearest atoms in r²SCAN, Å": {"at the start": ["1 Si at 2.73", "3 Si at 2.74", "1 Si at 2.75", "2 Si at 2.88"], "at the top": ["4 Si at 2.53"]}, "the whole defect's resistivity, µΩ·cm per at.%": {"by our script, with Ziman's formula, along the jump": {"at the start": 50.6, "at the middle image": 98.8}, "at the start, as a mean over directions": {"by that formula": 52.4, "by the program's own solver, in r²SCAN": 56.7}}}, "series": ["The electrons' wind on the host atoms in conductors for wiring"], "structures, in r²SCAN": {"crystal": {"primitive vectors, Å": [[0.0, 0.0, -3.7602], [-3.7694, 0.0, 0.0], [-1.8847, 4.9725, 0.0]], "atoms, Å": ["Zr -1.8847 3.5296 -0.9401", "Zr -3.7694 1.4429 -2.8202", "Si -1.8847 0.7749 -0.9401", "Si -3.7694 4.1976 -2.8202"], "supercell, in primitive vectors": [[2, 1, 2], [-2, 1, 2], [-2, -3, 2]]}, "the jump's two sites, Å": [[-1.8847, 3.5296, -0.9401], [-1.8847, 6.4154, -2.8202]], "the atom and its nearest at the start, from its first site": ["Zr 0 0.005 -0.002", "Si -1.869 0.674 -1.881", "Si 1.871 0.676 -1.881", "Si -1.896 0.692 1.857", "Si 1.898 0.692 1.857", "Si -0.001 -2.748 -0.005", "Si 1.805 2.244 -0.059", "Si -1.807 2.244 -0.059", "Zr -1.884 -2.075 1.875", "Zr 1.884 -2.077 1.875", "Zr 1.896 -2.087 -1.881", "Zr -1.897 -2.089 -1.881", "Zr 0.001 2.881 1.88", "Zr 0 0.011 3.744", "Zr 0 0.005 -3.759", "Zr -3.777 0.003 -0.008", "Zr 3.776 0.004 -0.008", "Si -0.001 -2.748 -3.756", "Si -0.001 -2.749 3.757"], "the atom and its nearest at the top, from its first site": ["Zr -0.001 1.443 -0.94", "Si 2.099 2.335 0.159", "Si -2.1 0.55 -2.04", "Si 2.101 0.552 -2.04", "Si -2.102 2.335 0.161", "Zr 0 2.906 1.941", "Zr 0 -0.02 -3.821", "Si -1.811 0.669 1.828", "Si 1.811 2.217 -3.708", "Si -1.814 2.216 -3.708", "Si 1.814 0.669 1.828", "Zr 1.889 -2.093 -1.884", "Zr -1.889 4.978 0.003", "Zr -1.89 -2.095 -1.882", "Zr 1.89 4.981 0.002", "Zr -3.797 2.869 -1.883", "Zr -3.798 0.015 0.003", "Zr 3.797 0.016 0.003", "Zr 3.798 2.871 -1.883", "Si 0.002 5.61 -1.888", "Si -0.002 -2.724 0.008"]}, "run_times": ["r²SCAN relaxation of the perfect crystal (4 atoms): 30 s on 8 vCPUs (AMD EPYC).", "r²SCAN relaxations and nudged elastic band in the DFT code, in which at least one calculation stopped for want of memory (127 atoms): 9,045 s on 16 vCPUs (Intel Xeon Platinum 8488C).", "r²SCAN relaxations and nudged elastic band in the DFT code (127 atoms): 169 s on one H100.", "r²SCAN single points along a jump, with their models in local orbitals, in the DFT code (127 atoms): 2,142 s on 32 vCPUs (AMD EPYC).", "PBEsol stresses of the perfect crystal, for its volume, in the DFT code (4 atoms): 48 s on 8 vCPUs (AMD EPYC).", "PBEsol single points along a jump, with their models in local orbitals, in the DFT code (127 atoms): 1,891 s on 32 vCPUs (AMD EPYC).", "RPBE stresses of the perfect crystal, for its volume, in the DFT code (4 atoms): 43 s on 8 vCPUs (AMD EPYC).", "RPBE single points along a jump, with their models in local orbitals, in the DFT code (127 atoms): 4,223 s on 32 vCPUs (AMD EPYC 9755).", "LAK stresses of the perfect crystal, for its volume, in the DFT code (4 atoms): 58 s on 8 vCPUs (Intel Xeon).", "LAK single points along a jump, with their models in local orbitals, in the DFT code (127 atoms): 4,382 s on 32 vCPUs (AMD EPYC 9755).", "r²SCAN residual resistivity in the DFT code (127 atoms): 241 s on 16 vCPUs (AMD EPYC 9R45)."]}